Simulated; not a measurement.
{"material": "amorphous SiO₂/largely crystalline HfO₂ with an oxide layer of 75% Ce and 25% Ga", "family": "dipole layers between amorphous silica and largely crystalline hafnia", "design": {"dopant": "Ce", "codopant": "Ga", "share": 25}, "added_cations_1e14_per_cm2": {"Ce": 5.44, "Ga": 1.81}, "method": "Learned potentials made this structure. NEP89 quenched the two films, and PET-MAD relaxed them, and then, with every mass set to 25 u, melted the middle of the stack at 5000 K, held it at 3200 K for 4.5 ps, cooled it to 1400 K in 9 ps and then to 100 K, and relaxed it. r²SCAN at 500 eV (PAW, Γ point, dipole correction) then relaxed it for up to 12 steps, towards 0.12 eV/Å. Atoms tagged 0 stayed where the potentials put them, and those tagged 2 moved as one body. The undoped stacks' and crystalline oxides' values were calculated beforehand in the DFT code, with the same PAW files. A threshold shift is the vacuum step of a blank, which is the same stack with a layer of HfO₂, less this stack's.", "check_against_measurements": "This method missed its check: for six elements, differences between mean shifts were 0.32 V off, where 0.25 was allowed and predicting no change gives 0.44. That supports a large change's direction, and not its size. The other quantities are unchecked. No measured shift was compared for Ce. No measured shift was compared for Ga.", "limits": "There is no silicon channel, gate metal or fixed charge, and the layer was put at the interface by hand. The potentials have no explicit long-range electrostatics. PET-MAD's energies favour large dipoles more than r²SCAN's do, so it probably exaggerates differences between layers. The slab's free faces can set its gap. The melt's height is fixed by an assumed volume for each oxide, which the added thickness mostly repeats.", "note": "This is one small glass. Its step scatters from glass to glass by 0.6 to 1.2 V, depending on the layer, so only the mean of many is a prediction. A state's shares are as the DFT code divides it among the atoms, and another division would give other shares.", "zero_of_the_shifts": "The blank only adds HfO₂ to HfO₂, which should shift nothing, yet its vacuum step lies 0.26 ± 0.05 V from that of the stack with no layer, for an unknown cause. So the zero of these shifts is unsure by about that much, and those from the blank were mostly more negative than the measured ones.", "threshold_shift_of_all_cells_V": {"mean": -0.463, "standard_error": 0.065, "cells": 123, "mean_from_the_stack_with_no_layer": -0.201}, "r2SCAN": {"vacuum_step_hafnia_less_silica_eV": -0.748, "slab_gap_eV": 1.283, "highest_filled_state_shares": {"O": 0.96, "Si": 0.0, "Hf": 0.04, "Ce": 0.0, "Ga": 0.0}, "lowest_empty_state_shares": {"O": 0.04, "Si": 0.0, "Hf": 0.0, "Ce": 0.95, "Ga": 0.0}, "threshold_shift_V": -0.02, "largest_force_left_eV_per_angstrom": 0.103, "dopants": {"Ce": {"effective_coordination_number": 5.01, "oxygen_bond_angstrom": 2.233, "share_of_its_oxygens_on_Si": 0.26, "share_of_its_oxygens_on_Hf": 0.74}, "Ga": {"effective_coordination_number": 4.17, "oxygen_bond_angstrom": 1.887, "share_of_its_oxygens_on_Si": 0.25, "share_of_its_oxygens_on_Hf": 0.62}}, "Si_O_Si_bridges": 41, "oxygens_on_one_Si": 14, "O_O_bonds": 0}, "structure_from_the_learned_potentials": {"cell_angstrom": [10.5, 10.5, 30.0], "elements": "O Si Si O O Si Si O O Si O O O O O O Si Si O O O O O Si O O O O O Si O O Si Si Si O O O O O Si O Si O O Si O Si O O O O O O Si Si Si O Si O Si O O O O O Si Si Si O O O O O Hf O O O O O Hf O Hf O Hf O O O O Hf O O O O O Hf O Hf Hf O Hf O O Hf Hf O O O O Hf O O Hf O O Hf Hf O Hf Hf O Hf Hf O O O Hf O O O O Hf O Hf O O Hf Hf O O O O O O O O O O Ce Ce Ga Ce O Ce O O O O Ce O O O O O Ga Ce O", "tags": "10001001011011011111001100001111101001110010110010011001110010110010011122221221212122121122222112222121121211221221121211111121211221122211111111111111111111111111111", "positions_angstrom": [[0.496, 4.007, 10.632], [0.858, 0.258, 6.872], [0.683, 7.931, 6.524], [0.767, 7.976, 8.155], [3.767, 0.822, 17.558], [5.648, 7.048, 6.779], [1.409, 3.101, 6.937], [4.28, 7.0, 12.454], [6.904, 7.275, 5.727], [2.329, 1.371, 12.609], [0.087, 9.638, 12.373], [8.52, 2.298, 8.4], [3.582, 2.167, 13.218], [6.87, 1.137, 16.346], [2.857, 6.079, 8.244], [2.716, 10.286, 12.432], [2.723, 6.584, 12.267], [8.304, 7.787, 16.785], [8.956, 7.826, 11.466], [1.864, 8.907, 10.475], [10.346, 3.455, 6.679], [1.143, 9.414, 5.99], [1.263, 1.243, 13.866], [9.369, 9.358, 11.302], [4.306, 6.373, 6.123], [8.108, 4.556, 7.178], [7.948, 8.412, 7.811], [8.141, 2.042, 5.927], [8.162, 10.349, 11.516], [7.714, 2.644, 9.771], [9.196, 5.381, 11.911], [2.332, 6.379, 10.723], [5.318, 5.886, 11.805], [8.178, 8.204, 6.19], [6.658, 0.117, 10.965], [1.36, 10.481, 8.395], [1.685, 6.778, 5.996], [1.853, 1.883, 11.124], [6.343, 9.458, 9.83], [1.791, 7.785, 12.842], [8.206, 0.493, 6.48], [6.148, 6.028, 7.927], [9.709, 1.362, 19.843], [6.993, 0.261, 7.575], [2.351, 5.296, 13.151], [1.638, 9.191, 12.049], [1.627, 2.932, 8.524], [8.802, 3.104, 7.003], [9.938, 9.551, 9.817], [5.395, 8.51, 7.508], [6.852, 3.969, 9.429], [8.683, 2.903, 11.053], [4.835, 5.838, 10.233], [9.749, 0.4, 6.994], [2.838, 5.842, 6.65], [1.768, 3.153, 10.115], [8.284, 6.428, 11.092], [5.149, 4.616, 12.769], [6.639, 9.308, 8.244], [1.596, 1.596, 6.304], [9.802, 3.89, 11.715], [2.412, 4.269, 6.364], [6.822, 6.449, 11.757], [6.669, 1.505, 10.134], [9.667, 7.594, 6.001], [8.064, 9.692, 5.485], [3.318, 5.571, 9.728], [0.899, 9.18, 9.245], [7.376, 5.182, 8.495], [8.293, 6.088, 9.501], [10.281, 3.51, 13.208], [3.129, 4.012, 10.114], [4.526, 6.524, 22.703], [4.196, 8.273, 24.514], [3.047, 10.024, 24.088], [7.004, 4.774, 24.468], [6.093, 6.306, 18.769], [9.449, 8.277, 24.511], [7.047, 10.027, 22.508], [8.656, 6.951, 18.202], [0.383, 1.274, 22.982], [0.424, 1.692, 20.842], [5.64, 4.773, 22.99], [8.417, 4.924, 20.095], [3.05, 3.023, 24.086], [1.752, 4.779, 24.464], [0.802, 7.938, 15.439], [7.053, 6.518, 22.506], [4.097, 8.716, 16.625], [6.929, 9.966, 20.45], [4.523, 3.024, 22.695], [4.522, 10.026, 22.704], [9.774, 6.527, 22.698], [1.751, 1.274, 24.454], [9.448, 4.779, 24.515], [1.8, 0.636, 18.441], [4.994, 3.018, 15.203], [8.303, 6.524, 24.091], [5.638, 1.276, 22.993], [9.446, 1.27, 24.51], [8.301, 3.025, 24.096], [5.986, 8.235, 20.873], [1.798, 3.028, 22.502], [2.112, 3.118, 20.351], [7.222, 5.116, 15.491], [7.053, 3.024, 22.51], [7.899, 4.231, 17.094], [9.774, 3.028, 22.706], [0.648, 4.715, 20.589], [5.613, 10.009, 16.734], [9.767, 10.024, 22.693], [7.007, 8.274, 24.46], [3.933, 4.685, 14.516], [1.798, 10.021, 22.501], [1.802, 6.523, 22.502], [7.431, 3.18, 20.426], [7.359, 6.725, 20.125], [4.192, 1.278, 24.514], [4.587, 5.162, 19.422], [3.05, 6.523, 24.089], [0.709, 6.626, 18.577], [4.799, 1.616, 19.13], [1.763, 6.414, 20.389], [0.509, 8.017, 20.797], [3.149, 4.87, 20.846], [8.394, 8.639, 20.017], [0.388, 4.778, 22.987], [5.768, 0.313, 12.264], [1.754, 8.276, 24.458], [6.476, 2.752, 18.738], [3.302, 6.679, 19.072], [8.301, 10.023, 24.09], [7.004, 1.278, 24.469], [10.195, 8.465, 18.965], [5.943, 4.664, 20.861], [4.194, 4.77, 24.509], [0.387, 8.278, 22.983], [5.636, 8.275, 22.99], [5.385, 5.64, 15.516], [5.795, 1.308, 20.897], [9.044, 2.588, 18.942], [5.955, 10.377, 18.728], [0.003, 4.95, 16.278], [8.333, 1.096, 20.663], [9.531, 2.109, 16.202], [3.842, 3.414, 18.875], [8.725, 0.875, 14.048], [1.213, 2.668, 18.582], [9.98, 4.676, 18.251], [6.075, 1.668, 13.969], [7.892, 2.362, 17.227], [3.028, 1.71, 15.466], [1.344, 0.465, 16.458], [2.551, 7.602, 17.066], [8.448, 6.738, 15.521], [6.887, 8.509, 16.632], [9.422, 8.973, 16.943], [2.443, 3.59, 15.409], [10.2, 10.47, 15.208], [1.648, 9.124, 18.509], [10.211, 0.14, 18.928], [2.998, 1.246, 20.059], [7.644, 3.585, 14.29], [4.817, 0.291, 14.991], [9.245, 2.658, 14.449], [0.648, 6.084, 14.664], [2.698, 6.089, 15.583]]}, "structure_after_r2SCAN": {"cell_angstrom": [10.5, 10.5, 30.0], "elements": "O Si Si O O Si Si O O Si O O O O O O Si Si O O O O O Si O O O O O Si O O Si Si Si O O O O O Si O Si O O Si O Si O O O O O O Si Si Si O Si O Si O O O O O Si Si Si O O O O O Hf O O O O O Hf O Hf O Hf O O O O Hf O O O O O Hf O Hf Hf O Hf O O Hf Hf O O O O Hf O O Hf O O Hf Hf O Hf Hf O Hf Hf O O O Hf O O O O Hf O Hf O O Hf Hf O O O O O O O O O O Ce Ce Ga Ce O Ce O O O O Ce O O O O O Ga Ce O", "tags": "10001001011011011111001100001111101001110010110010011001110010110010011122221221212122121122222112222121121211221221121211111121211221122211111111111111111111111111111", "positions_angstrom": [[0.51, 3.951, 10.695], [0.858, 0.258, 6.872], [0.683, 7.931, 6.524], [0.767, 7.976, 8.155], [3.48, 0.989, 17.563], [5.648, 7.048, 6.779], [1.409, 3.101, 6.937], [4.274, 6.975, 12.468], [6.904, 7.275, 5.727], [2.314, 1.34, 12.6], [0.064, 9.636, 12.353], [8.52, 2.298, 8.4], [3.55, 2.17, 13.189], [6.641, 1.257, 16.348], [2.857, 6.079, 8.244], [2.709, 10.26, 12.458], [2.706, 6.611, 12.243], [8.128, 7.869, 16.779], [8.861, 7.86, 11.478], [1.863, 8.919, 10.477], [10.346, 3.455, 6.679], [1.143, 9.414, 5.99], [1.227, 1.246, 13.835], [9.341, 9.368, 11.285], [4.306, 6.373, 6.123], [8.108, 4.556, 7.178], [7.948, 8.412, 7.811], [8.141, 2.042, 5.927], [8.166, 10.399, 11.491], [7.708, 2.646, 9.769], [9.255, 5.416, 11.892], [2.331, 6.4, 10.7], [5.302, 5.845, 11.817], [8.178, 8.204, 6.19], [6.648, 0.129, 10.962], [1.36, 10.481, 8.395], [1.685, 6.778, 5.996], [1.884, 1.829, 11.093], [6.354, 9.462, 9.83], [1.778, 7.794, 12.837], [8.206, 0.493, 6.48], [6.148, 6.028, 7.927], [9.427, 1.481, 19.857], [6.993, 0.261, 7.575], [2.32, 5.319, 13.107], [1.616, 9.191, 12.048], [1.627, 2.932, 8.524], [8.802, 3.104, 7.003], [9.929, 9.533, 9.807], [5.395, 8.51, 7.508], [6.852, 3.969, 9.429], [8.657, 2.927, 11.061], [4.83, 5.82, 10.245], [9.749, 0.4, 6.994], [2.838, 5.842, 6.65], [1.774, 3.125, 10.119], [8.276, 6.424, 11.1], [5.096, 4.59, 12.8], [6.639, 9.308, 8.244], [1.596, 1.596, 6.304], [9.782, 3.887, 11.742], [2.412, 4.269, 6.364], [6.826, 6.351, 11.792], [6.65, 1.521, 10.139], [9.667, 7.594, 6.001], [8.064, 9.692, 5.485], [3.314, 5.566, 9.724], [0.899, 9.18, 9.245], [7.376, 5.182, 8.495], [8.285, 6.089, 9.508], [10.153, 3.505, 13.264], [3.118, 4.012, 10.122], [4.238, 6.658, 22.72], [3.908, 8.408, 24.53], [2.76, 10.158, 24.104], [6.717, 4.908, 24.484], [5.809, 6.452, 18.803], [9.161, 8.411, 24.528], [6.76, 10.162, 22.525], [8.382, 7.076, 18.225], [0.096, 1.408, 22.998], [0.146, 1.824, 20.846], [5.353, 4.908, 23.006], [8.137, 5.04, 20.106], [2.763, 3.158, 24.102], [1.465, 4.914, 24.48], [0.663, 7.926, 15.376], [6.766, 6.652, 22.523], [3.881, 8.856, 16.693], [6.643, 10.096, 20.473], [4.236, 3.158, 22.711], [4.234, 10.161, 22.72], [9.487, 6.662, 22.715], [1.464, 1.408, 24.47], [9.16, 4.914, 24.531], [1.533, 0.777, 18.47], [4.739, 3.13, 15.267], [8.016, 6.659, 24.108], [5.351, 1.41, 23.009], [9.158, 1.404, 24.526], [8.014, 3.159, 24.113], [5.706, 8.37, 20.884], [1.51, 3.162, 22.518], [1.848, 3.256, 20.384], [7.14, 5.17, 15.423], [6.766, 3.159, 22.526], [7.714, 4.316, 17.071], [9.486, 3.162, 22.722], [0.379, 4.857, 20.573], [5.423, 10.106, 16.745], [9.48, 10.158, 22.71], [6.719, 8.408, 24.476], [3.866, 4.817, 14.533], [1.51, 10.156, 22.517], [1.515, 6.658, 22.518], [7.132, 3.295, 20.444], [7.071, 6.86, 20.156], [3.905, 1.413, 24.53], [4.305, 5.297, 19.442], [2.762, 6.657, 24.106], [0.434, 6.772, 18.607], [4.537, 1.753, 19.124], [1.501, 6.56, 20.413], [0.237, 8.157, 20.82], [2.877, 5.01, 20.869], [8.11, 8.781, 20.03], [0.101, 4.912, 23.003], [5.744, 0.308, 12.256], [1.467, 8.41, 24.475], [6.205, 2.891, 18.734], [3.017, 6.816, 19.074], [8.014, 10.158, 24.106], [6.717, 1.413, 24.485], [9.924, 8.604, 19.016], [5.663, 4.786, 20.871], [3.907, 4.904, 24.525], [0.1, 8.412, 23.0], [5.349, 8.41, 23.006], [5.346, 5.77, 15.469], [5.519, 1.457, 20.896], [8.77, 2.698, 18.942], [5.687, 10.507, 18.726], [-0.141, 5.024, 16.381], [8.059, 1.22, 20.684], [9.328, 2.124, 16.195], [3.567, 3.557, 18.88], [8.67, 0.818, 14.028], [0.932, 2.826, 18.604], [9.731, 4.803, 18.341], [5.807, 1.749, 13.93], [7.702, 2.448, 17.222], [2.799, 1.884, 15.502], [1.138, 0.573, 16.468], [2.278, 7.782, 17.096], [8.291, 6.814, 15.532], [6.752, 8.67, 16.594], [9.301, 9.009, 16.92], [2.183, 3.79, 15.235], [10.113, 10.406, 15.176], [1.396, 9.273, 18.559], [9.924, 0.268, 18.927], [2.73, 1.398, 20.066], [7.482, 3.57, 14.258], [4.595, 0.419, 15.018], [9.056, 2.614, 14.441], [0.684, 5.949, 14.704], [2.652, 6.214, 15.602]]}, "run_times": ["melt and quench of 2 cells with the learned potential PET-MAD, 64 runs (167 atoms): 2,063 to 5,001 s each on 4 vCPUs (AMD EPYC, Intel Xeon).", "r²SCAN relaxation, 128 runs (167 atoms): 434 to 13,799 s each on 16 vCPUs (AMD EPYC, Intel Xeon).", "HSE06 single point, 4 runs (167 atoms): 563 to 1,136 s each on 16 vCPUs (AMD EPYC, Intel Xeon)."]}